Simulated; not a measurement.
{"formula": "MgMnSnO4", "space_group": "Imma", "property": "relaxed structure and formation energy", "method": {"name": "r²SCAN+U (U = 1.7 eV on Mn)", "program": "dft", "known_error": "On oxides and halides with a U in our tests, it missed measured formation enthalpies by 0.03 eV per atom and volumes by 1% on average. Its competing phases and elements may have used one too. Put on one zero, their energies agreed within 0.13 meV per atom in nine of ten, but about one magnetic run in fifty ended in another state."}, "notes": ["A learned potential took the relaxation's first steps, and DFT finished it. No distortion of lower symmetry was looked for, except any that an order of spins or orbitals brings, so the crystal may be unstable against one.", "The values with spin–orbit coupling rest on a further run, with no atom moved and the spins started along c. All the others leave it out.", "The hull is built from a list of measured and predicted phases of these elements, in the same method. Most of those were relaxed by a learned potential and then loosely by DFT, which in a few left the potential's cell as it was.", "The energies of the metals with a U, and of O₂, F₂ and Cl₂, each have a shift that is fitted to measured formation enthalpies.", "A label such as O1 counts that element's sites, in the structure's order.", "The formation energy is relative to hcp Mg, Mn's fitted energy, grey Sn and O₂'s fitted energy.", "Its gap is called direct or indirect in the zone of the magnetic cell, which is twice as large as the crystal's primitive cell and folds its bands.", "In our tests on oxides of divalent Mn or Ni, the gap in r²SCAN with a U was mostly too narrow, by up to 1.8 eV.", "r²SCAN+U can choose the wrong magnetic order, or give one to a crystal that really has none."], "structure": {"cell": {"a": 6.102, "b": 6.289, "c": 8.867}, "sites": [["Mg", "4e", 0, 0.25, 0.6399], ["Mn", "4c", 0.25, 0.25, 0.25], ["Sn", "4a", 0, 0, 0], ["O", "8h", 0, 0.0076, 0.2293], ["O", "8i", 0.2318, 0.25, 0.9987]], "relaxed_in": "r²SCAN+U (U = 1.7 eV on Mn)", "before_relaxation": {"source": "a calculated one from the Alexandria database", "space_group": "Imma", "cell": {"a": 6.209, "b": 6.365, "c": 8.943}, "sites": [["Mg", "4e", 0, 0.25, 0.6403], ["Mn", "4c", 0.25, 0.25, 0.25], ["Sn", "4a", 0, 0, 0], ["O", "8h", 0, 0.0091, 0.2305], ["O", "8i", 0.2323, 0.25, 0.9983]]}}, "values": {"formation_energy_eV_per_atom": -2.253, "energy_above_hull_meV_per_atom": 56, "band_gap_eV": 0.74, "gap_is_direct": true, "least_direct_gap_eV": 0.74, "density_g_per_cm3": 5.11, "volume_Å3_per_atom": 12.15, "magnetic_order": "antiferromagnetic", "kind_of_order_is_decided_in_this_method": true, "net_moment_μB_per_formula_unit": 0.0, "formation_energy_with_spin_orbit_eV_per_atom": -2.25, "band_gap_with_spin_orbit_eV": 0.74, "dimensions_of_bonding": 3, "is_polar": false, "nearest_neighbours_Å": {"Mg–O": 1.99, "Sn–O": 2.03, "Mn–O": 2.16}, "neighbours": {"Mg": "4 O (2 at 1.99 and 2 at 2.05 Å) [MgO₄ tetrahedron]", "Mn": "6 O (4 at 2.16 and 2 at 2.23 Å) [MnO₆ octahedron, angles 83 to 97°]", "Sn": "6 O (2 at 2.03 and 4 at 2.11 Å) [SnO₆ octahedron, angles 84 to 96°]", "O1": "1 Mg at 1.99 Å, 1 Sn at 2.03 Å and 2 Mn at 2.16 Å", "O2": "1 Mg at 2.05 Å, 2 Sn at 2.11 Å and 1 Mn at 2.23 Å"}, "shortest_distances_of_other_pairs_Å": {"Mn–Mn": 3.05, "Mn–Sn": 3.12, "Sn–Sn": 3.14, "Mg–Sn": 3.56, "Mg–Mg": 3.62, "Mg–Mn": 3.63}, "lowest_mixture_of_other_formulas": [{"formula": "Mg2SnO4", "space_group": "P4_122", "share_of_atoms": 0.5, "formation_energy_eV_per_atom": -2.595, "structure_is_from": "Alexandria"}, {"formula": "Mn2SnO4", "space_group": "Imma", "share_of_atoms": 0.5, "formation_energy_eV_per_atom": -1.989, "structure_is_from": "the Materials Project"}], "energy_above_that_mixture_meV_per_atom": 39}, "notes_on_the_results": {"notes": ["Through its 4 O, Mg shares corners with 6 Mn and 6 Sn. Through its 6 O, Mn shares edges with 2 Mn and 4 Sn, and corners with 6 Mg. Through its 6 O, Sn shares edges with 4 Mn and 2 Sn, and corners with 6 Mg.", "The crystal lies 56 meV per atom above another structure of this formula, one built by analogy with a form of MgZnSnO₄, in space group Imma too but with its atoms arranged differently. That structure has a formation energy of −2.310 eV per atom and 12.0 Å³ per atom, and is listed with 14 atoms in its primitive cell. On its own mesh of k-points, that structure's gap is 2.0 eV in r²SCAN+U (a full calculation may find another magnetic order, and a gap that differs by about 1 eV).", "Occupations of the d shells' natural orbitals, out of 1 for each spin, with U = 1.7 eV on Mn: Mn, majority 1.00 × 3, 0.99 × 2 and minority 0.11, 0.09, 0.04, 0.02 × 2."]}, "run_times": {"relaxation_and_ground_state": ["The learned potential PET-OMat, first guess at the structure, which DFT may not use (14 atoms): 9 s on 4 vCPUs (AMD EPYC).", "r²SCAN+U single point, 6 runs (spin-polarised): from 10 s (14 atoms, 4×4×4 k-mesh, light settings) to 18 s (28 atoms, 36 k-points, light settings) on 4 vCPUs (AMD EPYC), summing to 88 s.", "r²SCAN+U single point, 6 runs (spin-polarised): from 8 s (28 atoms, 32 k-points, light settings) to 23 s (28 atoms, 108 k-points) on 16 vCPUs (AMD EPYC), summing to 72 s.", "r²SCAN+U relaxation, 2 runs (spin-polarised, 6 steps): 16 s (14 atoms, 5×5×5 k-mesh) and 27 s (28 atoms, 108 k-points) on 16 vCPUs (AMD EPYC).", "r²SCAN+U single point with band energies, 3 runs (28 atoms, spin-polarised): from 18 s (36 k-points, bands at 13 k-points) to 44 s (108 k-points, bands at 102 k-points) on 16 vCPUs (AMD EPYC), summing to 86 s.", "r²SCAN+U+SOC single point with band energies (28 atoms, 36 k-points, bands at 13 k-points): 2.4 min on 16 vCPUs (AMD EPYC).", "Together these used 99 vCPU-minutes."]}}